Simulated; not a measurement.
{"formula": "Ba3Au4Ga2", "space_group": "C2/m", "property": "relaxed structure and formation energy", "method": {"name": "r²SCAN", "program": "dft", "known_error": "On alloys and other crystals with few anions or none in our tests, it missed measured formation enthalpies by 0.05 eV per atom and volumes by 1.5% on average. Its competing phases and elements may have used any of our builds. Put on one zero, their energies agreed within 0.13 meV per atom in nine of ten, but about one magnetic run in fifty ended in another state."}, "notes": ["A learned potential took the relaxation's first steps, and DFT finished it. No distortion of lower symmetry was looked for, except any that an order of spins or orbitals brings, so the crystal may be unstable against one.", "The values with spin–orbit coupling rest on a further run, with no atom moved. All the others leave it out.", "The hull is built from a list of measured and predicted phases of these elements, in the same method. Most of those were relaxed by a learned potential and then loosely by DFT, which in a few left the potential's cell as it was.", "In our tests the cohesive energies of 22 transition metals missed by 0.4 eV per atom on average, and a compound carries its elements' errors in proportion.", "The states at the Fermi level are averaged over about 0.1 eV.", "A label such as Ba1 counts that element's sites, in the structure's order.", "The formation energy is relative to bcc Ba, fcc Au and α-Ga.", "Our list of phases has no other structure of this formula, so none was compared."], "values": {"formation_energy_eV_per_atom": -0.713, "energy_above_hull_meV_per_atom": 51, "cohesive_energy_eV_per_atom": 3.54, "band_gap_eV": 0.0, "states_at_fermi_level_per_eV_per_atom": 0.61, "unenhanced_sommerfeld_coefficient_mJ_per_K2_per_mol_of_atoms": 1.43, "density_g_per_cm3": 8.72, "volume_Å3_per_atom": 28.33, "magnetic_order": "none", "formation_energy_with_spin_orbit_eV_per_atom": -0.719, "band_gap_with_spin_orbit_eV": 0.0, "states_at_fermi_level_with_spin_orbit_per_eV_per_atom": 0.57, "dimensions_of_bonding": 3, "is_polar": false, "nearest_neighbours_Å": {"Au–Ga": 2.6, "Ba–Au": 3.41}, "neighbours": {"Ba1": "8 Au (2 at 3.44, 4 at 3.45 and 2 at 3.71 Å) and 4 Ga at 3.57 Å", "Ba2": "8 Au at 3.41 to 3.58 Å and 4 Ga (1 at 3.44, 1 at 3.48 and 2 at 3.55 Å)", "Au1": "2 Ga at 2.60 Å (127° apart), 1 Au at 2.91 Å and 6 Ba at 3.44 to 3.58 Å", "Au2": "1 Ga at 2.60 Å, 2 Au at 2.89 Å and 6 Ba at 3.41 to 3.71 Å", "Ga": "3 Au at 2.60 Å and 6 Ba at 3.44 to 3.57 Å"}, "lowest_mixture_of_other_formulas": [{"formula": "BaAuGa", "space_group": "P2_13", "share_of_atoms": 0.667, "formation_energy_eV_per_atom": -0.738, "structure_is_from": "OQMD"}, {"formula": "BaAu2", "space_group": "P6/mmm", "share_of_atoms": 0.333, "formation_energy_eV_per_atom": -0.816, "structure_is_from": "the Materials Project"}], "energy_above_that_mixture_meV_per_atom": 51}, "structure": {"cell": {"a": 12.263, "b": 4.646, "c": 9.192, "beta": 103.12}, "sites": [["Ba", "2a", 0, 0, 0], ["Ba", "4i", 0.3363, 0, 0.3256], ["Au", "4i", 0.0638, 0, 0.3845], ["Au", "4i", 0.2865, 0, 0.9308], ["Ga", "4i", 0.3867, 0, 0.7097]], "relaxed_in": "r²SCAN", "before_relaxation": {"source": "a calculated one from the Alexandria database", "space_group": "C2/m", "cell": {"a": 12.291, "b": 4.726, "c": 9.299, "beta": 103.61}, "sites": [["Ba", "2a", 0, 0, 0], ["Ba", "4i", 0.3374, 0, 0.3258], ["Au", "4i", 0.0657, 0, 0.3854], ["Au", "4i", 0.2858, 0, 0.9314], ["Ga", "4i", 0.3855, 0, 0.7095]]}}, "notes_on_the_results": {"notes": ["No lower state came from starting with parallel spins."]}, "run_times": {"relaxation_and_ground_state": ["The learned potential PET-MAD, first guess at the structure, which DFT may not use (9 atoms): 16 s on 4 vCPUs (AMD EPYC).", "r²SCAN single point, 2 runs (9 atoms): 17 s (162 k-points, light settings) and 27 s (50 k-points, spin-polarised) on 4 vCPUs.", "r²SCAN single point, 3 runs (9 atoms): from 8 s (162 k-points, spin-polarised, light settings) to 12 s (384 k-points) on 16 vCPUs (AMD EPYC), summing to 30 s.", "r²SCAN relaxation, 2 runs (9 atoms): 14 s (162 k-points, 5 steps) and 17 s (384 k-points, 4 steps) on 16 vCPUs (AMD EPYC).", "r²SCAN single point with band energies (9 atoms, 200 k-points, bands at 252 k-points): 10 s on 16 vCPUs (AMD EPYC).", "r²SCAN single point with density of states (9 atoms, 100 k-points, 800-point k-mesh for the density of states): 16 s on 16 vCPUs (AMD EPYC).", "r²SCAN+SOC single point with density of states (9 atoms, 100 k-points, 800-point k-mesh for the density of states): 43 s on 16 vCPUs (AMD EPYC).", "Together these used 39 vCPU-minutes."]}}